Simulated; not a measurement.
{"formula": "RbCrP2Se3S4", "space_group": "C2", "property": "effective masses", "method": {"name": "r²SCAN+rVV10 without spin–orbit coupling or phonons, as the bare bands' conductivity masses, averaged over each edge's carriers at 300 K", "program": "The DFT code and BoltzTraP2 26.3.1"}, "notes": ["A carrier's mass is the harmonic mean over directions.", "The distance to the next band is the least at one k-point, among the states within 0.1 eV of the edge.", "The moments are held in their order, which a real crystal may have lost at 300 K. Another order, even of nearly the same energy, can halve or double a heavy mass.", "The remaining notes are on the crystal's structure and ground state.", "Without a U, the gap in r²SCAN+rVV10 of a compound with moments on an open d shell can be several times too narrow.", "r²SCAN+rVV10 can choose the wrong magnetic order, or give one to a crystal that really has none."], "caution": "Some of these results are doubtful; see the notes after them.", "values": {"electron_mass_mₑ": 3.9, "electron_masses_by_direction_mₑ": {"along b": 1.8, "at 11° from the normal to the bc plane": 7.0, "at 11° from c": 12}, "electron_density_of_states_mass_mₑ": 6.3, "effective_density_of_conduction_states_at_300_K_per_cm3": 3.9e+20, "distance_to_the_next_conduction_band_of_its_spin_eV": 0.0, "hole_mass_mₑ": 3.1, "hole_masses_by_direction_mₑ": {"at 6° from [101]": 1.2, "at 23° from [10−1]": 14, "along b": 25}, "hole_density_of_states_mass_mₑ": 4.7, "effective_density_of_valence_states_at_300_K_per_cm3": 2.6e+20, "distance_to_the_next_valence_band_of_its_spin_eV": 0.07}, "structure": {"cell": {"a": 8.873, "b": 9.691, "c": 6.604, "beta": 96.11}, "sites": [["Rb", "2a", 0, 0, 0], ["Cr", "2b", 0, 0.623, 0.5], ["P", "4c", 0.204, 0.28, 0.5799], ["Se", "2b", 0, 0.1373, 0.5], ["Se", "4c", 0.1575, 0.6497, 0.2031], ["S", "4c", 0.1448, 0.4553, 0.7152], ["S", "4c", 0.1738, 0.7945, 0.6609]], "relaxed_in": "r²SCAN+rVV10", "starting_structure": "a calculated one from the Open Quantum Materials Database"}, "ground_state": {"method": "r²SCAN+rVV10", "program": "dft", "energy_above_hull_meV_per_atom": 2, "magnetic_order": "antiferromagnetic"}, "notes_on_the_results": {"notes": ["The magnetic cell is twice as large as the crystal's primitive cell. That folds the bands, so the next band can be the same one, brought from another wavevector."], "on_the_method": {"known_error": "We have no test on magnets or on bands as narrow as its electrons' and holes', whose masses depend strongly on the functional, and whose real carriers often hop as small polarons."}}, "run_times": {"this_property": ["r²SCAN+rVV10 single point with band energies, 5 runs (22 atoms, 75 k-points, spin-polarised): from 38 s (bands at 32 k-points) to 7.5 min (bands at 320 k-points) on 16 vCPUs, summing to 21 min.", "BoltzTraP2, band interpolation and Boltzmann transport (22 atoms, 18 bands, 499 irreducible k-points): 7 s on 4 vCPUs (AMD EPYC).", "Together these used 5.6 vCPU-hours."]}}